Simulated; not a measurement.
{"formula": "BaYbCdSb2", "space_group": "Cmc2_1", "property": "band gap", "method": {"name": "HSE06, without phonons or spin–orbit coupling, but for the values that name the coupling", "program": "dft", "known_error": "In our tests on two compounds of divalent ytterbium, HSE06's gap without spin–orbit coupling was 0.3 and 0.85 eV narrower than the measured one."}, "notes": ["HSE06's band edges were sought on its k-mesh, at points where the ground state's bands lie at or near their edges, and where its own levels pointed to a narrower gap. So a place that symmetry doesn't fix is usually taken from those bands, and is only rough.", "The change that spin–orbit coupling makes to the gap is from HSE06 made self-consistent with it.", "HSE06 puts ytterbium's filled 4f levels too high, so a gap that starts from them is too narrow, and far too narrow with the coupling.", "Coordinates of k are in the reciprocal axes of the conventional cell.", "The remaining notes are on the crystal's structure and ground state.", "r²SCAN binds trivalent Yb too weakly, by about 0.6 eV for each Yb atom beyond its usual error, and divalent YbCl₂ by 0.4, in our tests against measurement."], "caution": "The crystal's structure or ground state is in some doubt; see the notes after the results.", "values": {"band_gap_eV": 0.39, "gap_type": "indirect", "valence_top_at": "Γ", "conduction_bottom_at": "zone-boundary point k = (0, 1, 0)", "least_direct_gap_eV": 0.7, "least_direct_gap_at": "near k = (0, 0.56, 0)", "band_gap_with_spin_orbit_eV": 0.2, "least_direct_gap_with_spin_orbit_eV": 0.53}, "structure": {"cell": {"a": 4.71, "b": 18.678, "c": 7.322}, "sites": [["Ba", "4a", 0, 0.1974, 0], ["Yb", "4a", 0, 0.0194, 0.302], ["Cd", "4a", 0, 0.4055, 0.1324], ["Sb", "4a", 0, 0.165, 0.5118], ["Sb", "4a", 0, 0.4418, 0.5235]], "relaxed_in": "r²SCAN+rVV10", "starting_structure": "a calculated one from the Materials Project"}, "ground_state": {"method": "r²SCAN+rVV10", "program": "dft", "energy_above_hull_meV_per_atom": 0, "band_gap_eV": 0.0, "band_gap_with_spin_orbit_eV": 0.0, "magnetic_order": "none"}, "notes_on_the_results": {"notes": ["The remaining notes are on the crystal's structure and ground state.", "r²SCAN puts ytterbium's filled 4f states too high, which often closes a gap. In that functional the crystal's electrons nearly fill whole bands, so the real one may well be a semiconductor.", "Spin–orbit coupling takes the ground state's density of states at the Fermi level from 0.26 to 3.45 per eV per atom. So large a change may come from a sharp peak, and is then unreliable."]}, "run_times": {"this_property": ["HSE06 single point with band energies, 9 runs (10 atoms): from 3.4 min (36 k-points, bands at 4 k-points) to 6.0 min (48 k-points, bands at 8 k-points) on 16 vCPUs (AMD EPYC), summing to 42 min.", "HSE06+SOC single point with band energies, 4 runs (10 atoms, 36 k-points): from 14 min (bands at 1 k-point) to 25 min (bands at 8 k-points) on 32 vCPUs (AMD EPYC), summing to 79 min.", "Together these used 53 vCPU-hours."]}}